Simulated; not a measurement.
{"series": "S in Si", "what_changes": "the dopant's concentration, and with it the shape of its ordered array", "about": "These values are gathered from the members' own records, and the series may have further members that aren't given here. A pair of members is compared in the methods that have both. The methods disagree on it if two put it in opposite orders, each by more than any stated margin, and it's otherwise too close to tell if one is within that margin. Signs are counted likewise. A percentage is null where the mean size is within the margin. Agreement between methods doesn't show that they're right.", "quantities": [{"quantity": "the gap between the cell's own filled and empty bands, at the undoped lattice, in eV", "methods_and_checks": ["Plane-wave PAW calculations in VASP 6.6.1 (our patched build) of ordered supercells with the undoped lattice, on r²SCAN's structures (with rVV10 in a layered host), with no spin–orbit coupling. Our own script unfolds their bands onto the host's. It's over the k-points that were run, and counts the dopant's own bands. It's negative where they overlap, and isn't given where the carriers are clearly free or a band is partly filled."], "members": [{"member": "0.781% of the Si sites (3.9×10²⁰ cm⁻³)", "note": "In HSE06, r²SCAN, TASK and LAK its carriers are neither clearly free nor clearly bound. In HSE06, r²SCAN, TASK and LAK a band edge isn't well defined.", "HSE06": 0.157, "r²SCAN": -0.01, "TASK": 0.022, "LAK": 0.043}, {"member": "1.56% of the Si sites (7.7×10²⁰ cm⁻³)", "note": "In HSE06, r²SCAN, TASK and LAK its carriers are neither clearly free nor clearly bound. In HSE06, r²SCAN, TASK and LAK a band edge isn't well defined.", "HSE06": 0.026, "LAK": -0.086}, {"member": "3.12% of the Si sites (1.5×10²¹ cm⁻³)", "note": "In HSE06, r²SCAN, TASK and LAK its carriers are neither clearly free nor clearly bound. In HSE06, r²SCAN, TASK and LAK a band edge isn't well defined.", "HSE06": -0.027, "r²SCAN": -0.098, "TASK": -0.039, "LAK": -0.001}], "agreement": {"margin": 0.01, "all methods": {"on_each_member's_sign": {"agree": 0, "disagree": 1, "too_close_to_tell": 2}, "on_each_pair's_order": {"agree": 2, "disagree": 1}}, "LAK against HSE06": {"on_each_member's_sign": {"agree": 1, "disagree": 1, "too_close_to_tell": 1}, "on_each_pair's_order": {"agree": 2, "disagree": 1}, "mean_difference": -0.0667, "mean_absolute_difference_as_percent_of_the_mean_size": 120.0, "mean_absolute_difference_in_changes_between_members_as_percent_of_their_mean_size": 76.1}, "r²SCAN against HSE06": {"on_each_member's_sign": {"agree": 1, "disagree": 0, "too_close_to_tell": 1}, "on_each_pair's_order": {"agree": 1, "disagree": 0}, "mean_difference": -0.119, "mean_absolute_difference_as_percent_of_the_mean_size": 129.3, "mean_absolute_difference_in_changes_between_members_as_percent_of_their_mean_size": 52.2}, "TASK against HSE06": {"on_each_member's_sign": {"agree": 2, "disagree": 0}, "on_each_pair's_order": {"agree": 1, "disagree": 0}, "mean_difference": -0.0735, "mean_absolute_difference_as_percent_of_the_mean_size": 79.9, "mean_absolute_difference_in_changes_between_members_as_percent_of_their_mean_size": 66.8}}}, {"quantity": "the lattice's mean linear strain over the dopants' density, in Å³", "methods_and_checks": ["r²SCAN in VASP 6.6.1 (our patched build): the stress of an ordered supercell, relaxed at the undoped lattice, over the host's stiffness. Against measured lattices, for 17 dopants in Si, Ge, diamond, GaAs, GaSb and two oxides, the median error in the strain over the dopants' density was 0.25 Å³, or 9%, with every sign right, which passed our check. In those oxides, Nb's in SrTiO₃ was 1% too large, and Sn's in In₂O₃ 37% too small. It has no layered host."], "members": [{"member": "0.781% of the Si sites (3.9×10²⁰ cm⁻³)", "note": "In HSE06, r²SCAN, TASK and LAK its carriers are neither clearly free nor clearly bound. In HSE06, r²SCAN, TASK and LAK a band edge isn't well defined.", "r²SCAN": -0.51}, {"member": "1.56% of the Si sites (7.7×10²⁰ cm⁻³)", "note": "In HSE06, r²SCAN, TASK and LAK its carriers are neither clearly free nor clearly bound. In HSE06, r²SCAN, TASK and LAK a band edge isn't well defined.", "r²SCAN": -0.49}, {"member": "3.12% of the Si sites (1.5×10²¹ cm⁻³)", "note": "In HSE06, r²SCAN, TASK and LAK its carriers are neither clearly free nor clearly bound. In HSE06, r²SCAN, TASK and LAK a band edge isn't well defined.", "r²SCAN": -0.41}]}]}